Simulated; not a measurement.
{"formula": "Na6CoBr6Cl2", "space_group": "R-3m", "property": "effective masses", "method": {"name": "r²SCAN+U+rVV10 without spin–orbit coupling or phonons, as the bare bands' conductivity masses, averaged over each edge's carriers at 300 K", "program": "The DFT code and BoltzTraP2 26.3.1"}, "notes": ["A carrier's mass is the harmonic mean over directions.", "The distance to the next band is the least at one k-point, among the states within 0.1 eV of the edge.", "The masses are averaged over magnetic domains.", "The moments are held in their order, which a real crystal may have lost at 300 K. Another order, even of nearly the same energy, can halve or double a heavy mass.", "Values are capped at 50 mₑ. A heavier mass is only rough, and the interpolation's noise can make it far too light.", "These masses can depend strongly on the U, and with the same U two codes differed by a quarter in one of our tests. Real carriers in such a crystal may hop as small polarons, which are left out.", "The remaining notes are on the crystal's structure and ground state.", "In our tests on five chlorides and bromides, the gap in r²SCAN with a U was up to 1.5 eV too narrow.", "r²SCAN+U+rVV10 can choose the wrong magnetic order, or give one to a crystal that really has none.", "With a U, an order of the d orbitals can distort a crystal far more than it really does."], "caution": "Some of these results are doubtful; see the notes after them.", "structure": {"cell": {"a": 8.14, "c": 19.834}, "sites": [["Na", "9d", 0.5, 0, 0.5], ["Na", "9e", 0.5, 0, 0], ["Co", "3a", 0, 0, 0], ["Br", "18h", 0.1535, 0.8465, 0.0765], ["Cl", "6c", 0, 0, 0.2499]], "relaxed_in": "r²SCAN+U+rVV10 (U = 2.3 eV on Co)", "starting_structure": "a calculated one, made by putting other elements into a structure from the Materials Project or the Crystallography Open Database and relaxing it with the learned potential PET-OMat"}, "values": {"electron_mass_mₑ": "over 50", "electron_masses_by_direction_mₑ": {"in the ab plane": "over 50", "along c": "over 50"}, "electron_density_of_states_mass_mₑ": 18, "effective_density_of_conduction_states_at_300_K_per_cm3": 1.8e+21, "distance_to_the_next_conduction_band_of_its_spin_eV": 0.42, "hole_mass_mₑ": 2.6, "hole_masses_by_direction_mₑ": {"in the ab plane": 2.6, "along c": 2.5}, "hole_density_of_states_mass_mₑ": 3.2, "effective_density_of_valence_states_at_300_K_per_cm3": 1.5e+20, "distance_to_the_next_valence_band_of_its_spin_eV": 0.08}, "ground_state": {"method": "r²SCAN+U+rVV10", "program": "dft", "energy_above_hull_meV_per_atom": 18, "magnetic_order": "antiferromagnetic"}, "notes_on_the_results": {"notes": ["Electrons: 190 mₑ in the ab plane and 1100 along c, with a harmonic mean of 270. Their density-of-states mass, with all bands and valleys, is 17.6 mₑ. At the edge's own wavevector, the next band of its spin lies 0.50 eV higher. Among the states within 0.1 eV of the edge, that vertical distance falls to about 0.42 eV.", "The magnetic cell is twice as large as the crystal's primitive cell. That folds the bands, so the next band can be the same one, brought from another wavevector.", "The remaining notes are on the crystal's structure and ground state.", "The crystal's structure is within 0.1 Å of space group Fm-3m.", "The crystal's relaxation began in space group Fm-3m with 15 atoms in the primitive cell, and didn't keep that symmetry.", "The spins lie 8.1 Å or more apart and hardly couple, so they would be paramagnetic at all but the lowest temperatures."], "on_the_method": {"known_error": "We have no test on magnets or on bands as narrow as its electrons', whose masses depend strongly on the functional and the U, and whose real carriers often hop as small polarons."}}, "run_times": {"this_property": ["r²SCAN+U+rVV10 single point with band energies, 6 runs (30 atoms, 64 k-points, spin-polarised): from 22 s (bands at 25 k-points) to 4.6 min (bands at 320 k-points) on 16 vCPUs, summing to 18 min.", "BoltzTraP2, band interpolation and Boltzmann transport (30 atoms, 14 bands, 435 irreducible k-points): 4 s on 4 vCPUs (Intel Xeon).", "Together these used 4.7 vCPU-hours."]}}